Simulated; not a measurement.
{"formula": "Sc6ZrAl", "space_group": "Cmmm", "property": "altermagnetism and spin splitting", "method": {"name": "r²SCAN", "program": "dft", "known_error": "Its classing of a given order agreed with a second analysis for all 137 antiferromagnets in our tests, so it is as sure as the calculated order and structure."}, "caution": "The crystal's structure or ground state is in some doubt; see the notes after the results.", "structure": {"cell": {"a": 7.992, "b": 9.833, "c": 4.743}, "sites": [["Sc", "4e", 0.25, 0.25, 0], ["Sc", "4h", 0.2785, 0, 0.5], ["Sc", "4j", 0, 0.2232, 0.5], ["Zr", "2a", 0, 0, 0], ["Al", "2b", 0.5, 0, 0]], "relaxed_in": "r²SCAN", "starting_structure": "a calculated one from the Alexandria database"}, "values": {"is_altermagnet": false, "largest_spin_moment_within_a_sphere_μB": 0.37}, "ground_state": {"method": "r²SCAN", "program": "dft", "energy_above_hull_meV_per_atom": 102, "magnetic_order": "antiferromagnetic"}, "notes_on_the_results": {"notes": ["In the calculated order, spins are opposed in all of the Sc3–Sc3 pairs at 4.03 Å and in all at 4.39 Å. An element's sites are numbered as they come in the structure. The real crystal's pattern can be another.", "It isn't an altermagnet, since an inversion takes one spin's atoms to the other's, which makes the two spins' bands the same at every k-point. None of the orders that were searched is one.", "The remaining notes are on the crystal's structure and ground state.", "DFT often gives a metal weak moments that the real one lacks, so this one's may not be real."]}}